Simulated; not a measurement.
{"material": "amorphous Ge₃₅Ga₁₈Te₂₆Se₂₁", "family": "selector and phase-change alloys", "design": {"base": "Ge", "second": "Te", "second_percent": 26, "third": "Ga", "third_percent": 18, "fourth": "Se", "fourth_percent": 21}, "nominal_atomic_percent": {"Ga": 18.0, "Ge": 35.0, "Se": 21.0, "Te": 26.0}, "method": "One cell of this glass, which learned potentials quenched from the melt and DFT then relaxed. One cell's values scatter about the glass's. The melts were cooled under a load, which was chosen to bring six trial glasses near their measured densities. So fast a quench leaves more disorder than a real glass has, and the composition may really crystallise or unmix. VASP then calculated the cells in r²SCAN+rVV10 at one k-point, without spin. A learned potential proposes how the ions follow a strain or a field, and directions in which it slides are pinned. That can leave one cell's modulus a fifth too high. The moduli are Voigt's averages, an upper bound. Neighbours are counted within 0.4 Å of the sum of their covalent radii but not across four-membered rings, and their means are over the atoms. The mean bond length averages each kind of bond's median. The formation energy is from the elements' crystals and molecules, with no correction. The electrons' responses are plain r²SCAN's. The spectrum is of independent electrons on a finer mesh, with the empty bands raised by HSE06's shift. Tauc's line is fitted where α is 100,000 to 400,000 per cm. The index is at 1550 nm, from that spectrum alone. The index leaves out the defects' absorption, below the Tauc gap or under 0.25 eV in r²SCAN. A nearly gapless cell's index can be a fifth from the others'.", "check_against_measurements": {"summary": "Against measurements on chalcogenide films and glasses, this method's mean error, and its root-mean-square error in a change, were: density 3% low and 4% (32 cases, and 1 with no value); Young's modulus 14% low and 20% (32 cases); index 7% high and 11% (18 cases); dielectric constant κ 4% high and 24% (8 cases, and 2 with no value); Tauc gap 22% low and 29% (27 cases). Over amorphous materials of all sorts, they were 1% high and 2% for 50 bond lengths, and 1% high and 13% for 53 coordination numbers. Between like materials the Tauc gap did no better than predicting no change. There were too few cases to judge dielectric constant κ. No formation energy or thermal conductivity was compared.", "properties": {"density": {"bar": "met", "least_change_taken_as_resolved": "10%"}, "Young's modulus": {"bar": "missed, with an error in a change of 20%, against a bar of 13% and 44% for predicting no change", "least_change_taken_as_resolved": "22%"}, "refractive index": {"bar": "missed, with an error in a change of 11%, against a bar of 3.5% and 22% for predicting no change", "least_change_taken_as_resolved": "13%"}, "mean bond length": {"bar": "missed, with an error in a change of 2.7% among films, against a bar of 2% and 22% for predicting no change", "least_change_taken_as_resolved": "4%"}, "mean coordination number": {"bar": "missed, with an error in a change of 13% (15% among films), against a bar of 10% and 69% for predicting no change", "least_change_taken_as_resolved": "17%"}}, "failed": {"Tauc gap, between like materials": "an error in a change of 29%, against a bar of 9% and 24% for predicting no change"}}, "atoms_in_the_cell": {"Ga": 18, "Ge": 35, "Se": 21, "Te": 26}, "density_g_per_cm3": 5.059, "youngs_modulus_gpa": 32.581, "mean_coordination": 3.2, "mean_bond_length_angstrom": 2.56, "formation_energy_ev_per_atom": -0.161, "bulk_modulus_gpa": 24.82, "shear_modulus_gpa": 12.715, "failures": [], "structure_from_the_learned_potential": {"cubic_cell_side_angstrom": 14.208, "positions_angstrom": {"Ga": [[1.06, 11.941, 9.437], [2.472, 3.424, 6.203], [8.144, 6.642, 4.656], [4.178, 1.096, 3.076], [11.803, 6.898, 7.686], [5.811, 8.016, 2.151], [0.314, 6.35, 6.01], [13.1, 0.355, 11.586], [2.701, 0.109, 13.358], [13.186, 3.581, 7.207], [0.327, 6.724, 13.739], [3.424, 14.13, 8.263], [4.462, 6.869, 5.592], [3.884, 4.337, 12.597], [12.117, 3.696, 12.38], [2.277, 12.706, 2.613], [13.579, 10.758, 12.451], [11.09, 14.104, 6.333]], "Ge": [[6.494, 7.204, 12.593], [6.024, 3.31, 6.398], [8.792, 7.053, 11.478], [5.807, 2.32, 10.245], [9.706, 13.088, 4.53], [10.584, 3.278, 4.099], [11.9, 12.707, 0.5], [11.826, 10.479, 7.078], [9.316, 10.108, 1.855], [6.348, 12.163, 2.672], [5.422, 11.611, 10.321], [5.426, 12.392, 0.358], [13.824, 1.265, 7.835], [1.521, 2.19, 0.184], [7.138, 9.868, 3.046], [10.884, 9.01, 0.08], [7.927, 9.028, 5.174], [10.299, 6.736, 13.427], [9.751, 9.036, 10.357], [9.446, 4.809, 0.716], [10.866, 3.546, 6.578], [8.054, 2.005, 1.777], [6.558, 8.127, 8.831], [9.236, 10.472, 6.691], [6.41, 4.764, 9.977], [10.62, 1.541, 0.909], [8.201, 13.808, 2.644], [2.715, 6.054, 2.668], [4.22, 8.5, 12.531], [5.191, 0.365, 13.473], [13.389, 13.553, 9.368], [8.9, 5.0, 10.081], [5.525, 1.872, 1.141], [14.155, 12.047, 5.916], [9.935, 5.355, 7.888]], "Se": [[3.54, 2.591, 11.008], [12.504, 7.526, 5.494], [1.966, 1.845, 8.042], [6.307, 4.748, 12.492], [13.456, 0.302, 5.613], [14.014, 2.56, 11.522], [10.104, 1.584, 7.664], [8.062, 12.505, 6.234], [12.092, 0.221, 2.234], [2.991, 12.018, 0.388], [11.798, 8.904, 9.112], [11.35, 12.607, 8.403], [0.007, 13.026, 13.189], [4.236, 2.967, 4.636], [7.831, 5.802, 6.883], [5.908, 6.086, 3.733], [8.105, 10.233, 9.069], [11.793, 3.639, 0.646], [7.503, 7.323, 0.539], [0.398, 4.004, 5.137], [3.68, 3.538, 0.689]], "Te": [[2.13, 7.823, 4.851], [0.403, 11.229, 3.454], [6.995, 0.426, 11.659], [10.914, 10.83, 3.82], [10.763, 0.169, 12.767], [13.589, 9.207, 0.424], [14.076, 5.692, 8.571], [4.41, 12.932, 4.278], [10.74, 10.704, 12.198], [5.625, 9.124, 6.449], [4.235, 9.173, 9.806], [0.273, 5.477, 1.751], [8.068, 2.433, 4.403], [12.516, 6.283, 11.999], [1.556, 1.051, 2.684], [3.414, 8.312, 1.304], [9.735, 3.091, 11.587], [0.797, 9.672, 10.632], [3.066, 13.152, 10.773], [8.922, 12.353, 0.574], [6.238, 10.679, 12.757], [3.968, 5.13, 7.542], [5.824, 0.906, 7.951], [2.446, 11.938, 7.153], [2.305, 6.337, 11.95], [10.207, 5.846, 3.209]]}}, "structure_relaxed_by_dft": {"cubic_cell_side_angstrom": 14.227, "positions_angstrom": {"Ga": [[0.964, 11.949, 9.428], [2.502, 3.406, 6.223], [8.147, 6.675, 4.647], [4.206, 1.07, 3.11], [11.827, 6.951, 7.665], [5.796, 7.991, 2.176], [0.349, 6.393, 6.039], [13.1, 0.32, 11.678], [3.031, 0.847, 12.849], [13.194, 3.642, 7.215], [0.32, 6.692, 13.806], [3.375, 14.138, 8.341], [4.501, 6.889, 5.621], [4.037, 4.376, 12.727], [12.118, 3.689, 12.409], [2.31, 12.649, 2.513], [13.569, 10.727, 12.459], [11.091, 14.163, 6.344]], "Ge": [[6.473, 7.245, 12.588], [6.064, 3.32, 6.438], [8.802, 7.052, 11.516], [5.946, 2.237, 10.231], [9.693, 13.068, 4.596], [10.7, 3.397, 4.037], [11.895, 12.747, 0.53], [11.774, 10.595, 7.126], [9.352, 10.014, 1.888], [6.316, 12.114, 2.608], [5.403, 11.641, 10.28], [5.301, 12.254, 0.326], [13.786, 1.326, 7.889], [1.67, 2.412, 0.125], [7.139, 9.842, 3.078], [10.909, 8.934, 0.115], [7.977, 9.055, 5.202], [10.31, 6.707, 13.448], [9.733, 9.048, 10.397], [9.358, 4.893, 0.743], [10.886, 3.628, 6.528], [8.098, 1.777, 1.861], [6.58, 8.156, 8.854], [9.191, 10.509, 6.796], [6.44, 4.743, 9.955], [10.536, 1.606, 0.858], [8.237, 13.641, 2.636], [2.675, 6.01, 2.776], [4.148, 8.542, 12.532], [5.312, 0.235, 13.507], [13.339, 13.608, 9.4], [8.93, 5.038, 10.055], [5.654, 1.716, 1.174], [14.121, 12.094, 5.936], [9.952, 5.421, 7.872]], "Se": [[3.644, 2.609, 11.075], [12.568, 7.59, 5.495], [1.943, 1.853, 8.08], [6.422, 4.738, 12.488], [13.445, 0.355, 5.648], [14.07, 2.516, 11.705], [10.039, 1.658, 7.586], [7.995, 12.517, 6.274], [11.935, 0.317, 2.266], [2.966, 11.839, 0.363], [11.748, 8.953, 9.106], [11.253, 12.712, 8.458], [14.224, 12.958, 13.162], [4.273, 2.965, 4.644], [7.824, 5.842, 6.876], [5.907, 6.052, 3.746], [8.094, 10.339, 9.165], [11.724, 3.669, 0.664], [7.492, 7.371, 0.534], [0.427, 4.026, 5.17], [3.965, 3.584, 0.793]], "Te": [[2.174, 7.871, 4.9], [0.326, 11.337, 3.442], [7.019, 0.238, 11.582], [10.909, 10.818, 3.86], [10.708, 0.171, 12.83], [13.593, 9.203, 0.437], [14.098, 5.752, 8.6], [4.402, 12.869, 4.249], [10.766, 10.661, 12.268], [5.654, 9.147, 6.479], [4.213, 9.121, 9.781], [0.176, 5.558, 1.858], [8.205, 2.467, 4.385], [12.527, 6.281, 12.029], [1.632, 1.018, 2.518], [3.384, 8.202, 1.344], [9.808, 3.057, 11.441], [0.747, 9.658, 10.617], [2.993, 13.153, 10.812], [8.958, 12.236, 0.569], [6.276, 10.67, 12.69], [4.006, 5.139, 7.554], [5.775, 0.866, 7.92], [2.418, 11.965, 7.164], [2.319, 6.242, 12.016], [10.225, 6.0, 3.15]]}}, "run_times": ["melt and quench on a learned NEP in LAMMPS, and an anneal on PET-MAD-S 1.6, 6 runs (100 atoms): 764 to 912 s each on 4 vCPUs (Intel Xeon).", "r²SCAN+rVV10 relaxation in VASP, 6 runs (100 atoms): 477 to 1,289 s each on 16 vCPUs (AMD EPYC, Intel Xeon).", "r²SCAN response to a field in VASP, with no result, 2 runs: 3,133 to 3,831 s each on 16 vCPUs (Intel Xeon).", "r²SCAN+rVV10 elastic constants in VASP, 6 runs (100 atoms): 600 to 1,049 s each on 16 vCPUs (AMD EPYC, Intel Xeon).", "HSE06 levels in VASP, 4 runs (100 atoms): 145 to 201 s each on 16 vCPUs (AMD EPYC, Intel Xeon).", "r²SCAN optical spectrum in VASP, 4 runs (100 atoms): 348 to 797 s each on 16 vCPUs (AMD EPYC, Intel Xeon).", "r²SCAN response to a field in VASP, 2 runs (100 atoms): 1,353 to 1,869 s each on 16 vCPUs (AMD EPYC, Intel Xeon).", "r²SCAN+rVV10 force constants in VASP, 2 runs (100 atoms): 410 to 474 s each on 16 vCPUs (AMD EPYC, Intel Xeon)."]}